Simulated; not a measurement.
{"formula": "Ca2Au5Si2", "space_group": "P4/mmm", "property": "relaxed structure and formation energy", "method": {"name": "r²SCAN", "program": "our DFT code", "known_error": "On alloys and other crystals with few anions or none in our tests, it missed measured formation enthalpies by 0.05 eV per atom and volumes by 1.5% on average. Its competing phases and elements may have used any of our builds. Put on one zero, their energies agreed within 0.13 meV per atom in nine of ten, but about one magnetic run in fifty ended in another state."}, "notes": ["A learned potential took the relaxation's first steps, and DFT finished it. No distortion of lower symmetry was looked for, except any that an order of spins or orbitals brings, so the crystal may be unstable against one.", "The values with spin–orbit coupling rest on a further run, with no atom moved. All the others leave it out. In our tests on six compounds, our DFT code and VASP differed by 0.01 eV per atom on average in the coupling's effect on the formation energy.", "The hull is built from a list of measured and predicted phases of these elements, in the same method. Most of those were relaxed by a learned potential and then loosely by DFT, which in a few left the potential's cell as it was.", "In our tests the cohesive energies of 22 transition metals missed by 0.4 eV per atom on average, and a compound carries its elements' errors in proportion.", "The states at the Fermi level are averaged over about 0.1 eV.", "A label such as Ca1 counts that element's sites, in the structure's order.", "The formation energy is relative to fcc Ca, fcc Au and diamond Si.", "Our list of phases has no other structure of this formula, so none was compared."], "structure": {"cell": {"a": 4.437, "c": 8.843}, "sites": [["Ca", "1a", 0, 0, 0], ["Ca", "1b", 0, 0, 0.5], ["Au", "1c", 0.5, 0.5, 0], ["Au", "4i", 0, 0.5, 0.2372], ["Si", "2h", 0.5, 0.5, 0.3645]], "relaxed_in": "r²SCAN", "before_relaxation": {"source": "a calculated one from the Alexandria database", "space_group": "P4/mmm", "cell": {"a": 4.541, "c": 8.712}, "sites": [["Ca", "1a", 0, 0, 0], ["Ca", "1b", 0, 0, 0.5], ["Au", "1c", 0.5, 0.5, 0], ["Au", "4i", 0, 0.5, 0.2396], ["Si", "2h", 0.5, 0.5, 0.3615]]}}, "values": {"formation_energy_eV_per_atom": -0.535, "energy_above_hull_meV_per_atom": 55, "cohesive_energy_eV_per_atom": 3.94, "band_gap_eV": 0.0, "states_at_fermi_level_per_eV_per_atom": 0.29, "unenhanced_sommerfeld_coefficient_mJ_per_K2_per_mol_of_atoms": 0.7, "density_g_per_cm3": 10.69, "volume_Å3_per_atom": 19.35, "magnetic_order": "none", "formation_energy_with_spin_orbit_eV_per_atom": -0.548, "band_gap_with_spin_orbit_eV": 0.0, "states_at_fermi_level_with_spin_orbit_per_eV_per_atom": 0.3, "dimensions_of_bonding": 3, "is_polar": false, "nearest_neighbours_Å": {"Si–Si": 2.4, "Au–Si": 2.49, "Au–Au": 3.05, "Ca–Au": 3.05}, "neighbours": {"Ca1": "12 Au (8 at 3.05 and 4 at 3.14 Å) [cuboctahedron]", "Ca2": "8 Au at 3.21 Å and 8 Si at 3.36 Å", "Au1": "8 Au at 3.05 Å, 4 Ca at 3.14 Å and 2 Si at 3.22 Å", "Au2": "2 Si at 2.49 Å (126° apart), 4 Ca (2 at 3.05 and 2 at 3.21 Å) and 6 Au (2 at 3.05 and 4 at 3.14 Å)", "Si": "1 Si at 2.40 Å, 5 Au (4 at 2.49 and 1 at 3.22 Å) and 4 Ca at 3.36 Å"}, "lowest_mixture_of_other_formulas": [{"formula": "Ca3Au9Si2", "space_group": "Pnnm", "share_of_atoms": 0.467, "formation_energy_eV_per_atom": -0.593, "structure_is_by_analogy": true}, {"formula": "Ca2Au6Si3", "space_group": "P-62m", "share_of_atoms": 0.367, "formation_energy_eV_per_atom": -0.515, "structure_is_from": "Alexandria"}, {"formula": "CaAuSi", "space_group": "Imm2", "share_of_atoms": 0.167, "formation_energy_eV_per_atom": -0.744, "structure_is_from": "OQMD"}], "energy_above_that_mixture_meV_per_atom": 55}, "notes_on_the_results": {"notes": ["The relaxed crystal is itself among the listed phases, one from Alexandria.", "No lower state came from starting with parallel spins."]}, "run_times": {"relaxation_and_ground_state": ["The learned potential PET-MAD, first guess at the structure, which DFT may not use (9 atoms): 14 s on 4 vCPUs (AMD EPYC).", "Our DFT code, r²SCAN single point, 5 runs (9 atoms): from 7 s (192 k-points, light settings) to 17 s (512 k-points) on 4 vCPUs (AMD EPYC), summing to 57 s.", "Our DFT code, r²SCAN relaxation (9 atoms, 192 k-points, 5 steps): 19 s on 4 vCPUs (AMD EPYC).", "Our DFT code, r²SCAN relaxation (9 atoms, 512 k-points, 5 steps): 10 s on 16 vCPUs (AMD EPYC).", "Our DFT code, r²SCAN single point with band energies (9 atoms, 294 k-points, bands at 144 k-points): 8 s on 16 vCPUs (AMD EPYC).", "Our DFT code, r²SCAN single point with density of states (9 atoms, 128 k-points, 1,024-point k-mesh for the density of states): 22 s on 4 vCPUs (AMD EPYC).", "Our DFT code, r²SCAN+SOC single point with density of states (9 atoms, 128 k-points, 1,024-point k-mesh for the density of states): 22 s on 16 vCPUs (AMD EPYC).", "Together these used 18 vCPU-minutes."]}}